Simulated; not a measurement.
{"formula": "MnSnMoO6", "space_group": "P4_2nm", "property": "piezoelectric response", "method": {"name": "r²SCAN+U (U = 1.7 eV on Mn and 2.7 eV on Mo), from the Berry phases and stresses of strained cells, the Born charges and the vibrations at Γ, at 0 K", "program": "dft", "known_error": "In our tests of r²SCAN on three crystals like wurtzite, d₃₃ was 2 to 20% from the measured one, and a soft crystal's coefficients, or those whose electrons' and atoms' parts largely cancel, can be much further off; none of those tests was on a magnet."}, "notes": ["The values leave out spin–orbit coupling.", "The remaining notes are on the crystal's structure and ground state.", "The gap in r²SCAN+U may be too narrow, but a U on Mo or W can also open a gap in a crystal that is really a metal.", "r²SCAN+U can choose the wrong magnetic order, or give one to a crystal that really has none."], "values": {"largest_longitudinal_e_C_per_m2": null, "largest_longitudinal_d_pC_per_N": null, "largest_shear_d_pC_per_N": null, "size_of_hydrostatic_d_pC_per_N": null, "largest_longitudinal_g_mV_m_per_N": null, "largest_thickness_coupling_k2_percent": null, "largest_shear_thickness_coupling_k2_percent": null, "largest_clamped_film_e31f_C_per_m2": null, "largest_harvesting_figure_GPa": null, "e_C_per_m2": null, "d_pC_per_N": null}, "structure": {"cell": {"a": 4.595, "c": 9.543}, "sites": [["Mn", "2a", 0, 0, 0], ["Sn", "2a", 0, 0, 0.3335], ["Mo", "2a", 0, 0, 0.6673], ["O", "4c", 0.1909, 0.1909, 0.8275], ["O", "4c", 0.2012, 0.2012, 0.5035], ["O", "4c", 0.2068, 0.2068, 0.1668]], "relaxed_in": "r²SCAN+U (U = 1.7 eV on Mn and 2.7 eV on Mo)", "starting_structure": "a calculated one from the Alexandria database"}, "ground_state": {"method": "r²SCAN+U", "program": "dft", "energy_above_hull_meV_per_atom": 69, "magnetic_order": "ferromagnetic"}, "notes_on_the_results": {"notes": ["No reliable coefficients were found. A vibration at Γ is imaginary, at 57i cm⁻¹, so in r²SCAN+U the crystal would distort, unless zero-point motion or heat holds it. The response to a strain is given only at a minimum. That vibration's kinetic energy is 80% O and 12% Sn. Moving the atoms along the vibration at 57i cm⁻¹ would lower the space group to Cm or Pc, or further, depending on how its components are combined."]}, "run_times": {"this_property": ["r²SCAN+U finite-difference Γ-point phonons with their ground state (18 atoms, 128 k-points, spin-polarised): 5.9 min on 16 vCPUs (Intel Xeon).", "r²SCAN+U single point with Berry-phase polarisation, 22 runs (18 atoms, 256 k-points, spin-polarised): 27 s to 1.7 min each on 16 vCPUs (Intel Xeon), summing to 19 min.", "HSE06 single point (18 atoms, 75 k-points, spin-polarised): 2.9 min on 16 vCPUs (Intel Xeon).", "HSE06 DFPT permittivity and Born charges with their ground state (18 atoms, 75 k-points, further k-points of its own for the field's response, spin-polarised): 10 min on 32 vCPUs (Intel Xeon).", "Together these used 13 vCPU-hours."]}}